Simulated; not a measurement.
{"formula": "VPdAu", "space_group": "I4mm", "property": "Mössbauer parameters", "of": {"nucleus": "197Au"}, "method": {"name": "r²SCAN", "program": "dft", "known_error": "Those of linear gold(I) were 11 to 38% too small, and those of square-planar gold(III) up to 1.9 mm/s off, most of all where the measured one is near zero. These runs use the DFT code's usual PAW data, as the ground state did."}, "notes": ["The hyperfine field rests on the calculated magnetic order, leaves out its orbital and dipolar parts, which can be as large, and isn't given as a value. It has hardly been tested at this nucleus, and may be several times off.", "Spin–orbit coupling is left out, which can move the gradients at and beside Au. In our tests it moved some heavy elements' by next to nothing, and Bi's in Bi₂Se₃ by over half.", "The gradients are those of the magnetic state, whose order, uneven filling of the orbitals or slight distortion can give a site a gradient or an asymmetry that the structure's symmetry forbids.", "The line was fitted to shifts from −1.47 to +2.45 mm/s, so one outside that range may be further off.", "The remaining notes are on the crystal's structure and ground state.", "r²SCAN can give a metal moments that are too large, or that the real one lacks, and can choose the wrong order.", "r²SCAN's large moments on V made several metals' volumes over 5% too large in our tests."], "caution": "The crystal's structure or ground state is in some doubt; see the notes after the results.", "structure": {"cell": {"a": 2.827, "c": 11.675}, "sites": [["V", "2a", 0, 0, 0], ["Pd", "2a", 0, 0, 0.3463], ["Au", "2a", 0, 0, 0.6663]], "relaxed_in": "r²SCAN", "starting_structure": "a calculated one from the Alexandria database"}, "values": {"sites": {"Au": {"isomer_shift_mm_per_s": null, "quadrupole_splitting_mm_per_s": 0.28, "Vzz_1e21_V_per_m2": 2.67, "asymmetry": 0.13, "Vzz_axis": "along c", "contact_hyperfine_field_T": null}}}, "ground_state": {"method": "r²SCAN", "program": "dft", "energy_above_hull_meV_per_atom": 25, "magnetic_order": "antiferromagnetic"}, "notes_on_the_results": {"notes": ["The parameters are for atoms at rest. Velocities are for the γ ray of 77.3 keV. The splitting has the sign of eQVzz, for the ground level's tabulated quadrupole moment Q of +547 mb (Stone, IAEA, INDC(NDS)-0833, 2021).", "At Au the isomer shift comes out as +3.16 mm/s.", "At Au the calculation gives a contact hyperfine field of size 0.6 T.", "By Löwdin's projections in the DFT code, Au's d orbitals hold 9.66 electrons, and dxy + dx²−y² − (dxz + dyz)/2 − dz² is +0.02, with z along the axis of Vzz. These counts move charge from anions to cations, so they compare only between sites with like neighbours, and to about 0.03 electron. A positive imbalance makes Vzz more positive, but uneven p orbitals, which aren't counted, often outweigh it.", "The isomer shift is against a source in Pt, from the density at the nucleus by a straight line that is fitted to the measured shifts of 12 sites. It misses those by nearly a fifth of their range, so the shift isn't given as a value.", "The remaining notes are on the crystal's structure and ground state.", "The crystal lies 25 meV per atom above another structure of this formula, one from Alexandria in space group C2/c.", "In its magnetic order, a distortion strains the crystal by up to 0.3%, which is averaged out in the structure that is given."]}, "run_times": {"this_property": ["r²SCAN single point with electric field gradients (6 atoms, 4,200 k-points, spin-polarised): 88 s on 16 vCPUs (Intel Xeon).", "r²SCAN single point with electric field gradients on a coarser k-mesh as a check (6 atoms, 2,112 k-points, spin-polarised): 3.1 min on 4 vCPUs (Intel Xeon).", "r²SCAN single point (6 atoms, 900 k-points, spin-polarised): 1.7 min on 4 vCPUs (AMD EPYC).", "Together these used 43 vCPU-minutes."]}}